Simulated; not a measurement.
{"material": "amorphous SiO₂ on monolayer MoTe₂", "family": "amorphous insulators on monolayer channels", "design": {"channel": "MoTe2", "host": "Si", "guest": null, "share": 0.2, "nitrogen": 0}, "what": "one periodic stack of amorphous SiO₂ and monolayer MoTe₂, with two interfaces", "formula": "Mo12H8O110Si53Te24", "method": "A stack is periodic, with one perfect trigonal prismatic sheet of 12 formula units between the two faces of a film of the insulator. The film was melted and quenched alone by the learned potential PET-MAD, with every mass set to 25 u, and four hydrogens on each face, which extra anions balance (two H₂O in an oxide). Restraints kept it within 21 Å, the anions apart, and each hydrogen on an anion near its face. That potential, with D3's dispersion, laid the sheet on the film and set the stack's height. Then r²SCAN+rVV10 relaxed its atoms for up to about eight steps at Γ, and r²SCAN at one other k-point lined up the sheet and the film's middle by the potentials at their atoms. The insulator's edges are medians over 6 cells of the glass alone, which PET-MAD quenched and r²SCAN relaxed. They are from PBE0 with 1/ε∞ of exact exchange, in one snapshot of PET-MAD's zero-point and 300 K vibrations. The sheet is cut from the 2H crystal, as r²SCAN+rVV10 relaxes that. Its edges are the free sheet's in HSE06, each moved as spin–orbit coupling moves r²SCAN's. The code is our DFT code, but for the crystal, the spin–orbit shifts and the glass's ε∞, which are VASP's.", "check_against_measurements": {"summary": "This method failed its check, against 20 barriers for holes by photoemission on MoS₂ and WS₂ of one or more layers. A change of insulator was 1.31 eV off (root mean square), where 0.5 was allowed and predicting no change gives 1.28. The values were 1.0 eV off, and the worst, one each of TiO₂ and ZnO, 2.5 eV. Three changes of channel on silica were 0.95 eV off, against 0.57. Six conduction edges by internal photoemission were from 0.4 eV too low to 1.4 eV too high. These figures are from before hydrogen was tethered to the anions in the melt. The channel's gap, which the barrier for electrons subtracts, is unchecked, as are the density, the permittivity and the bonds.", "properties": {}}, "caveats": ["The barriers rest on the dipoles of the film's faces, which the potential and the assumed amount of hydrogen set, and the standard errors leave that out. The potential feels no long-range field, and nothing keeps a film unpolarised. So a stack's barriers are for the film's middle, between faces whose own can differ by 2 eV. An insulator that is grown on a sheet may meet it quite differently, and its screening of the sheet's gap isn't included.", "A stack has a gap if r²SCAN gives it over 0.3 eV at its one k-point. The others are averaged in, and the mean is unsound if they are the majority.", "By our own rule, a cell is partly crystallised if its cations' strongest Bragg peak is over half a perfect crystal's. Glassy ones have 0.15 to 0.4 of it, and some lie between.", "The hybrid's gaps of these glasses can miss those of real films by about 2 eV either way. Silica's is 9.9 eV against a measured 8.9 (Afanas'ev and Stesmans, 2000).", "The quick quench leaves defects in some films, such as molecules of water, or silicon with under four anions."], "against_photoemission": "In this design's estimate for four sheets, against channels of more than one layer, the insulator's conduction edge over the channel's valence edge is 0.44 eV below one group's measured value.", "this_stack": {"electron_barrier_ev": 2.276, "hole_barrier_ev": 6.18, "r2scan_gap_at_one_k_point_ev": 1.519}, "mean_of_all_stacks": {"electron_barrier_ev": 2.482, "hole_barrier_ev": 5.974, "percent_with_a_gap": 100.0}, "partly_crystallised": false, "strongest_bragg_peak_of_the_cations": 0.182, "closest_pair_across_without_hydrogen": {"atoms": "Te–O", "angstrom": 3.0}, "hydrogens_on_no_anion": 0, "oxygens_with_two_or_more_hydrogens": 0, "silicons_with_under_four_anions": 1, "quench_ps": 13.8, "structure_from_learned_potential": {"lattice_angstrom": [[12.271, 0.0, 0.0], [-6.135, 10.627, 0.0], [0.0, 0.0, 28.066]], "sites_fractional": [["Mo", 0.1794, 0.6583, 0.0617], ["Te", 0.8452, 0.3237, 0.9974], ["Te", 0.8474, 0.3241, 0.1247], ["Mo", 0.3482, 0.9915, 0.0627], ["Te", 0.0129, 0.6582, 0.9974], ["Te", 0.0116, 0.6563, 0.1261], ["Mo", 0.1789, 0.1581, 0.0616], ["Te", 0.8453, 0.8231, 0.998], ["Te", 0.8442, 0.8237, 0.1254], ["Mo", 0.3442, 0.4898, 0.0605], ["Te", 0.012, 0.157, 0.9971], ["Te", 0.0118, 0.1578, 0.1253], ["Mo", 0.5119, 0.8249, 0.0612], ["Te", 0.1784, 0.492, 0.9967], ["Te", 0.179, 0.4903, 0.1248], ["Mo", 0.5123, 0.3246, 0.0619], ["Te", 0.1808, 0.9899, 0.9993], ["Te", 0.1795, 0.9915, 0.1257], ["Mo", 0.6787, 0.6571, 0.0607], ["Te", 0.3457, 0.3229, 0.997], ["Te", 0.3451, 0.3248, 0.1255], ["Mo", 0.8452, 0.9908, 0.0614], ["Te", 0.5115, 0.6579, 0.9967], ["Te", 0.5114, 0.6558, 0.1237], ["Mo", 0.6797, 0.1571, 0.0622], ["Te", 0.3456, 0.8254, 0.9972], ["Te", 0.3466, 0.8241, 0.1263], ["Mo", 0.8457, 0.4913, 0.0613], ["Te", 0.5145, 0.158, 0.999], ["Te", 0.5144, 0.1597, 0.1266], ["Mo", 0.0117, 0.8232, 0.0622], ["Te", 0.6785, 0.4898, 0.9971], ["Te", 0.6788, 0.4922, 0.1251], ["Mo", 0.0132, 0.3245, 0.0607], ["Te", 0.6788, 0.9912, 0.9972], ["Te", 0.6786, 0.9897, 0.1259], ["O", 0.8974, 0.08, 0.7156], ["Si", 0.3799, 0.3992, 0.3871], ["O", 0.6865, 0.9246, 0.6233], ["Si", 0.5131, 0.7852, 0.7607], ["O", 0.9563, 0.304, 0.766], ["O", 0.6263, 0.0215, 0.8467], ["O", 0.5812, 0.3982, 0.3088], ["O", 0.4756, 0.1703, 0.551], ["Si", 0.9653, 0.9994, 0.486], ["Si", 0.8348, 0.2644, 0.5526], ["O", 0.3519, 0.3726, 0.6247], ["O", 0.0505, 0.736, 0.3308], ["O", 0.4521, 0.8157, 0.6417], ["O", 0.0001, 0.9373, 0.7222], ["Si", 0.5873, 0.9111, 0.6637], ["O", 0.7683, 0.9113, 0.378], ["Si", 0.4887, 0.2609, 0.3344], ["Si", 0.2624, 0.0399, 0.283], ["O", 0.4654, 0.8716, 0.7853], ["Si", 0.9649, 0.5859, 0.3305], ["O", 0.528, 0.3867, 0.6871], ["Si", 0.0915, 0.97, 0.7662], ["O", 0.3254, 0.3419, 0.7619], ["O", 0.3204, 0.3938, 0.5344], ["Si", 0.4003, 0.4931, 0.4923], ["O", 0.9829, 0.0769, 0.3396], ["O", 0.3384, 0.1925, 0.8302], ["Si", 0.8403, 0.4396, 0.2442], ["Si", 0.4578, 0.3323, 0.6357], ["Si", 0.7279, 0.783, 0.8077], ["O", 0.5625, 0.2945, 0.8633], ["O", 0.9509, 0.2683, 0.3142], ["O", 0.5048, 0.5189, 0.3636], ["O", 0.0983, 0.2346, 0.8057], ["Si", 0.3617, 0.83, 0.6036], ["Si", 0.2951, 0.6812, 0.5102], ["Si", 0.149, 0.7667, 0.4571], ["O", 0.5723, 0.3822, 0.5976], ["O", 0.9951, 0.8254, 0.5604], ["O", 0.7985, 0.8506, 0.8578], ["Si", 0.87, 0.544, 0.4345], ["O", 0.1662, 0.4203, 0.2742], ["Si", 0.7963, 0.8904, 0.6223], ["O", 0.8428, 0.4137, 0.4586], ["O", 0.9706, 0.8723, 0.3763], ["O", 0.1662, 0.8505, 0.4099], ["O", 0.1723, 0.0723, 0.2498], ["O", 0.7996, 0.8911, 0.7691], ["Si", 0.1735, 0.2621, 0.7564], ["O", 0.2952, 0.5373, 0.8769], ["O", 0.1618, 0.598, 0.5366], ["O", 0.8711, 0.1802, 0.5867], ["O", 0.0478, 0.5166, 0.3243], ["O", 0.7909, 0.5018, 0.8449], ["Si", 0.2439, 0.6102, 0.7472], ["Si", 0.124, 0.6356, 0.6606], ["O", 0.9662, 0.6601, 0.7819], ["O", 0.7666, 0.041, 0.3043], ["O", 0.6133, 0.0522, 0.6731], ["O", 0.3991, 0.9755, 0.6058], ["O", 0.3898, 0.419, 0.2807], ["Si", 0.6406, 0.151, 0.3883], ["Si", 0.4361, 0.1562, 0.8563], ["O", 0.2557, 0.7246, 0.4609], ["O", 0.7575, 0.6692, 0.7997], ["O", 0.368, 0.6063, 0.4951], ["O", 0.6, 0.8545, 0.7144], ["O", 0.0995, 0.009, 0.4963], ["O", 0.7232, 0.3755, 0.2134], ["Si", 0.8643, 0.6417, 0.8225], ["O", 0.1935, 0.4567, 0.5958], ["O", 0.6586, 0.2704, 0.7018], ["O", 0.2858, 0.9427, 0.251], ["O", 0.4045, 0.2812, 0.3756], ["O", 0.3783, 0.8671, 0.8751], ["Si", 0.707, 0.1706, 0.7051], ["Si", 0.0947, 0.7366, 0.7512], ["O", 0.3948, 0.1637, 0.2951], ["O", 0.9311, 0.0125, 0.6098], ["O", 0.1062, 0.2804, 0.7106], ["O", 0.1914, 0.1247, 0.7555], ["O", 0.0026, 0.6537, 0.4557], ["Si", 0.6726, 0.5283, 0.4951], ["Si", 0.8502, 0.7699, 0.5432], ["Si", 0.3713, 0.0848, 0.5907], ["O", 0.7425, 0.275, 0.8258], ["O", 0.0337, 0.5304, 0.6225], ["O", 0.7215, 0.2854, 0.5722], ["O", 0.6074, 0.0101, 0.374], ["O", 0.8702, 0.5443, 0.2839], ["O", 0.614, 0.1817, 0.443], ["O", 0.8628, 0.1532, 0.8356], ["O", 0.7952, 0.2314, 0.3978], ["O", 0.8017, 0.8453, 0.6757], ["Si", 0.9719, 0.1335, 0.5761], ["O", 0.9527, 0.4075, 0.243], ["Si", 0.9439, 0.8824, 0.8631], ["O", 0.3866, 0.1783, 0.6349], ["O", 0.7804, 0.6224, 0.5318], ["O", 0.1913, 0.9814, 0.3328], ["O", 0.1485, 0.6352, 0.8608], ["Si", 0.8691, 0.9375, 0.7195], ["O", 0.5683, 0.8194, 0.325], ["Si", 0.7299, 0.1387, 0.8164], ["O", 0.0488, 0.3865, 0.8569], ["O", 0.5823, 0.742, 0.8006], ["O", 0.5516, 0.5482, 0.4963], ["Si", 0.9188, 0.1264, 0.301], ["O", 0.3774, 0.7901, 0.5498], ["O", 0.9373, 0.7464, 0.8642], ["Si", 0.126, 0.926, 0.5344], ["O", 0.8553, 0.8549, 0.4975], ["O", 0.5209, 0.7738, 0.2353], ["O", 0.371, 0.0749, 0.9035], ["Si", 0.5161, 0.71, 0.2864], ["O", 0.1781, 0.8493, 0.5051], ["O", 0.9621, 0.0396, 0.4323], ["Si", 0.3418, 0.22, 0.7748], ["O", 0.4592, 0.0693, 0.8193], ["Si", 0.5706, 0.3166, 0.7255], ["O", 0.9677, 0.3921, 0.548], ["O", 0.7474, 0.5591, 0.4444], ["O", 0.1779, 0.5658, 0.6954], ["O", 0.6361, 0.3887, 0.775], ["O", 0.7978, 0.2057, 0.4992], ["Si", 0.6823, 0.3647, 0.827], ["O", 0.3585, 0.4158, 0.4422], ["O", 0.06, 0.6943, 0.6957], ["O", 0.1954, 0.5063, 0.7895], ["Si", 0.0322, 0.4031, 0.29], ["O", 0.6313, 0.3848, 0.5091], ["O", 0.8531, 0.2464, 0.6849], ["O", 0.2283, 0.0205, 0.5719], ["O", 0.7057, 0.1189, 0.7589], ["Si", 0.9524, 0.2302, 0.7173], ["Si", 0.2479, 0.3625, 0.5854], ["Si", 0.6034, 0.305, 0.5575], ["O", 0.8792, 0.5374, 0.3772], ["Si", 0.9919, 0.274, 0.8185], ["O", 0.5777, 0.2063, 0.3521], ["O", 0.2622, 0.3945, 0.3569], ["Si", 0.7686, 0.2632, 0.4526], ["Si", 0.5288, 0.496, 0.3077], ["O", 0.9524, 0.0964, 0.5205], ["Si", 0.6791, 0.947, 0.3465], ["O", 0.1585, 0.8881, 0.7613], ["Si", 0.0938, 0.8608, 0.3633], ["O", 0.208, 0.7135, 0.7657], ["Si", 0.9202, 0.9721, 0.3812], ["Si", 0.1752, 0.5234, 0.847], ["O", 0.9696, 0.1213, 0.2485], ["O", 0.2238, 0.747, 0.6266], ["O", 0.7664, 0.7804, 0.5853], ["Si", 0.2932, 0.4598, 0.304], ["O", 0.1206, 0.2257, 0.5862], ["O", 0.3913, 0.6605, 0.741], ["O", 0.0109, 0.971, 0.9087], ["O", 0.0316, 0.961, 0.8176], ["O", 0.3723, 0.6125, 0.3034], ["Si", 0.0892, 0.4928, 0.5765], ["O", 0.4353, 0.1983, 0.743], ["Si", 0.4732, 0.9457, 0.8345], ["O", 0.5975, 0.6351, 0.2837], ["H", 0.5123, 0.724, 0.2074], ["H", 0.1793, 0.0578, 0.2163], ["H", 0.3571, 0.9334, 0.2582], ["H", 0.0412, 0.1075, 0.2485], ["H", 0.2231, 0.72, 0.8647], ["H", 0.363, 0.9891, 0.8996], ["H", 0.097, 0.0355, 0.9032], ["H", 0.3529, 0.6233, 0.8859]]}, "structure_after_r2scan": {"lattice_angstrom": [[12.271, 0.0, 0.0], [-6.135, 10.627, 0.0], [0.0, 0.0, 28.066]], "sites_fractional": [["Mo", 0.1814, 0.6437, 0.0632], ["Te", 0.8466, 0.3087, 0.9979], ["Te", 0.8484, 0.3086, 0.1265], ["Mo", 0.3493, 0.9748, 0.0634], ["Te", 0.0133, 0.6417, 0.999], ["Te", 0.0112, 0.6394, 0.1274], ["Mo", 0.181, 0.1438, 0.0621], ["Te", 0.8469, 0.808, 0.9981], ["Te", 0.8447, 0.8081, 0.1271], ["Mo", 0.3452, 0.4729, 0.0619], ["Te", 0.0134, 0.1439, 0.9985], ["Te", 0.0138, 0.1428, 0.1258], ["Mo", 0.5125, 0.8097, 0.0623], ["Te", 0.1803, 0.4775, 0.9983], ["Te", 0.1806, 0.4753, 0.1267], ["Mo", 0.5127, 0.3091, 0.0624], ["Te", 0.1802, 0.9726, 0.0007], ["Te", 0.18, 0.9759, 0.126], ["Mo", 0.681, 0.6432, 0.0615], ["Te", 0.3468, 0.3079, 0.9974], ["Te", 0.3464, 0.3084, 0.1268], ["Mo", 0.8469, 0.9743, 0.0621], ["Te", 0.5123, 0.6423, 0.998], ["Te", 0.5128, 0.6406, 0.1246], ["Mo", 0.6826, 0.1427, 0.0631], ["Te", 0.3464, 0.8091, 0.9981], ["Te", 0.348, 0.809, 0.1277], ["Mo", 0.8456, 0.4738, 0.0626], ["Te", 0.5166, 0.1422, 0.9997], ["Te", 0.5157, 0.1439, 0.1273], ["Mo", 0.0101, 0.8061, 0.0635], ["Te", 0.68, 0.475, 0.9979], ["Te", 0.679, 0.4773, 0.1258], ["Mo", 0.0139, 0.3105, 0.0621], ["Te", 0.6804, 0.9758, 0.9982], ["Te", 0.6811, 0.9751, 0.1267], ["O", 0.8914, 0.0834, 0.713], ["Si", 0.3807, 0.403, 0.3863], ["O", 0.689, 0.9365, 0.6242], ["Si", 0.5134, 0.8026, 0.7617], ["O", 0.9564, 0.3108, 0.7636], ["O", 0.623, 0.0325, 0.8457], ["O", 0.581, 0.399, 0.3091], ["O", 0.4737, 0.1747, 0.5508], ["Si", 0.9635, 0.0014, 0.4852], ["Si", 0.8349, 0.2693, 0.5515], ["O", 0.3512, 0.3766, 0.6236], ["O", 0.0506, 0.7368, 0.3322], ["O", 0.4546, 0.8245, 0.6417], ["O", 0.0006, 0.9445, 0.7204], ["Si", 0.5883, 0.9226, 0.6642], ["O", 0.7665, 0.9117, 0.378], ["Si", 0.4863, 0.2618, 0.334], ["Si", 0.2605, 0.0385, 0.2832], ["O", 0.4623, 0.8888, 0.7836], ["Si", 0.9654, 0.5865, 0.3301], ["O", 0.5263, 0.3942, 0.6867], ["Si", 0.0918, 0.973, 0.7645], ["O", 0.3214, 0.3461, 0.7578], ["O", 0.3212, 0.3986, 0.5335], ["Si", 0.4008, 0.4981, 0.4915], ["O", 0.9814, 0.0772, 0.3394], ["O", 0.3387, 0.208, 0.8288], ["Si", 0.8403, 0.4389, 0.244], ["Si", 0.4574, 0.3374, 0.6355], ["Si", 0.7284, 0.7977, 0.8094], ["O", 0.5601, 0.3043, 0.8642], ["O", 0.9519, 0.2702, 0.3147], ["O", 0.5062, 0.5216, 0.3631], ["O", 0.0907, 0.2316, 0.8017], ["Si", 0.3615, 0.8347, 0.6039], ["Si", 0.2958, 0.6862, 0.5104], ["Si", 0.1474, 0.7697, 0.4578], ["O", 0.5723, 0.3862, 0.5975], ["O", 0.9915, 0.8311, 0.5614], ["O", 0.8052, 0.8686, 0.8578], ["Si", 0.8696, 0.5459, 0.434], ["O", 0.1663, 0.4206, 0.274], ["Si", 0.7949, 0.897, 0.6223], ["O", 0.8389, 0.4145, 0.4585], ["O", 0.9681, 0.8723, 0.3771], ["O", 0.1637, 0.8545, 0.4113], ["O", 0.1673, 0.0649, 0.2496], ["O", 0.802, 0.8983, 0.7684], ["Si", 0.17, 0.2652, 0.7534], ["O", 0.3016, 0.477, 0.866], ["O", 0.1624, 0.603, 0.5367], ["O", 0.873, 0.1867, 0.5858], ["O", 0.0488, 0.5175, 0.3248], ["O", 0.787, 0.5105, 0.8451], ["Si", 0.2434, 0.6123, 0.7486], ["Si", 0.1248, 0.638, 0.6613], ["O", 0.9561, 0.6672, 0.7808], ["O", 0.766, 0.0441, 0.305], ["O", 0.6109, 0.0632, 0.672], ["O", 0.3955, 0.9791, 0.6053], ["O", 0.3908, 0.4198, 0.2807], ["Si", 0.6371, 0.15, 0.3881], ["Si", 0.4311, 0.1686, 0.8571], ["O", 0.2564, 0.7306, 0.4614], ["O", 0.7494, 0.6779, 0.8021], ["O", 0.3686, 0.6114, 0.4951], ["O", 0.6021, 0.8689, 0.7152], ["O", 0.0972, 0.0105, 0.496], ["O", 0.719, 0.3702, 0.2159], ["Si", 0.8578, 0.6504, 0.8231], ["O", 0.1921, 0.4593, 0.595], ["O", 0.6599, 0.2826, 0.7015], ["O", 0.2874, 0.9387, 0.2554], ["O", 0.4042, 0.284, 0.3758], ["O", 0.3765, 0.8747, 0.8744], ["Si", 0.706, 0.1809, 0.7044], ["Si", 0.0879, 0.7356, 0.7519], ["O", 0.3909, 0.1655, 0.2951], ["O", 0.9309, 0.0178, 0.6098], ["O", 0.102, 0.2814, 0.7071], ["O", 0.1918, 0.1278, 0.7535], ["O", 0.0023, 0.6539, 0.4562], ["Si", 0.6727, 0.5334, 0.4949], ["Si", 0.847, 0.7745, 0.5433], ["Si", 0.3693, 0.0895, 0.5905], ["O", 0.7396, 0.2852, 0.8243], ["O", 0.0347, 0.5335, 0.6229], ["O", 0.7203, 0.2887, 0.5707], ["O", 0.6056, 0.0095, 0.3745], ["O", 0.8721, 0.5453, 0.2837], ["O", 0.612, 0.1803, 0.4432], ["O", 0.8591, 0.1611, 0.8334], ["O", 0.7922, 0.2327, 0.3971], ["O", 0.7995, 0.8487, 0.6751], ["Si", 0.9717, 0.1373, 0.5753], ["O", 0.9541, 0.409, 0.2433], ["Si", 0.9486, 0.8933, 0.8632], ["O", 0.3866, 0.1833, 0.6348], ["O", 0.778, 0.6265, 0.5327], ["O", 0.1888, 0.9834, 0.3335], ["O", 0.2049, 0.6335, 0.8677], ["Si", 0.8685, 0.9428, 0.7186], ["O", 0.5683, 0.8199, 0.3241], ["Si", 0.7269, 0.1488, 0.8155], ["O", 0.053, 0.3906, 0.854], ["O", 0.5847, 0.7646, 0.8023], ["O", 0.5521, 0.5541, 0.4956], ["Si", 0.9183, 0.1285, 0.3009], ["O", 0.3778, 0.7941, 0.5502], ["O", 0.9356, 0.7543, 0.8641], ["Si", 0.123, 0.929, 0.5349], ["O", 0.8535, 0.8567, 0.4965], ["O", 0.5274, 0.7786, 0.2342], ["O", 0.3579, 0.0883, 0.9035], ["Si", 0.5185, 0.7121, 0.2845], ["O", 0.173, 0.8488, 0.5067], ["O", 0.9602, 0.0422, 0.4317], ["Si", 0.3405, 0.2275, 0.7731], ["O", 0.4541, 0.0807, 0.8205], ["Si", 0.5698, 0.3257, 0.7257], ["O", 0.9668, 0.3983, 0.5473], ["O", 0.7493, 0.5647, 0.4448], ["O", 0.1811, 0.5706, 0.6958], ["O", 0.6315, 0.3978, 0.7753], ["O", 0.7991, 0.2093, 0.4984], ["Si", 0.6783, 0.3737, 0.8276], ["O", 0.3594, 0.4215, 0.4416], ["O", 0.0581, 0.694, 0.696], ["O", 0.2066, 0.5017, 0.7872], ["Si", 0.0329, 0.4046, 0.2897], ["O", 0.6295, 0.3894, 0.5088], ["O", 0.8511, 0.2533, 0.6831], ["O", 0.2262, 0.0254, 0.5718], ["O", 0.704, 0.1287, 0.7578], ["Si", 0.9493, 0.2341, 0.7153], ["Si", 0.2477, 0.3663, 0.5843], ["Si", 0.6019, 0.309, 0.5571], ["O", 0.8792, 0.5379, 0.3771], ["Si", 0.9903, 0.2781, 0.8163], ["O", 0.573, 0.2048, 0.3525], ["O", 0.2637, 0.3995, 0.3564], ["Si", 0.7666, 0.2644, 0.4518], ["Si", 0.53, 0.4979, 0.307], ["O", 0.9497, 0.0974, 0.5201], ["Si", 0.6775, 0.9472, 0.346], ["O", 0.1567, 0.8887, 0.7589], ["Si", 0.0923, 0.8624, 0.3637], ["O", 0.1912, 0.7009, 0.7697], ["Si", 0.9185, 0.9729, 0.3807], ["Si", 0.1971, 0.5102, 0.8465], ["O", 0.9678, 0.123, 0.2485], ["O", 0.2245, 0.7495, 0.6272], ["O", 0.762, 0.7883, 0.5841], ["Si", 0.2943, 0.4621, 0.3028], ["O", 0.121, 0.229, 0.5844], ["O", 0.3927, 0.6777, 0.7417], ["O", 0.0185, 0.9821, 0.9078], ["O", 0.033, 0.964, 0.8157], ["O", 0.3744, 0.6145, 0.3012], ["Si", 0.0888, 0.4971, 0.5763], ["O", 0.4351, 0.205, 0.742], ["Si", 0.4698, 0.9576, 0.8345], ["O", 0.5996, 0.6366, 0.2832], ["H", 0.5229, 0.7336, 0.2052], ["H", 0.1731, 0.0493, 0.216], ["H", 0.3714, 0.9528, 0.2528], ["H", 0.0364, 0.1047, 0.2472], ["H", 0.274, 0.7246, 0.8698], ["H", 0.3514, 0.0043, 0.9023], ["H", 0.1083, 0.0166, 0.911], ["H", 0.3333, 0.5047, 0.8977]]}, "definitions": "The barrier for holes is the channel's valence edge less the insulator's, and that for electrons is the insulator's conduction edge less the channel's. By our own rule, the glass's valence edge passes over one filled level for every 20 anions, which in oxides usually puts it 0.2 to 0.7 eV under the highest, and with nitrogen can put it further. Its conduction edge passes over up to as many empty levels that are spread over fewer than ten atoms.", "run_times": ["r²SCAN and HSE06 on the channel in our DFT code, 2 runs (3 to 12 atoms): 17 to 235 s each on 16 vCPUs (AMD EPYC, Intel Xeon).", "melt, quench and vibrations of the glass with PET-MAD, 6 runs (117 atoms): 2,438 to 2,602 s each on 4 vCPUs (AMD EPYC).", "r²SCAN relaxation of the glass in our DFT code, 6 runs (117 atoms): 114 to 294 s each on 16 vCPUs (AMD EPYC, Intel Xeon).", "levels of the glass in our DFT code, once with HSE06 and twice with dielectric-dependent PBE0, 6 runs (117 atoms): 205 to 374 s each on 16 vCPUs (AMD EPYC, Intel Xeon).", "melt and quench of the film with PET-MAD, 16 runs (171 atoms): 975 to 2,880 s each on 4 vCPUs (AMD EPYC, Intel Xeon).", "relaxation of the sheet on the film with PET-MAD and D3, 16 runs (207 atoms): 153 to 1,150 s each on 4 vCPUs (AMD EPYC, Intel Xeon).", "r²SCAN+rVV10 relaxation of the stack in our DFT code, 16 runs (207 atoms): 90 to 247 s each on 16 vCPUs (AMD EPYC, Intel Xeon)."]}